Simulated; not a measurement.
{"formula": "SiC", "space_group": "P6_3mc", "property": "point defect", "of": {"defect": "Ti on Si's site", "site": ["Si", "2a", 0, 0, 0]}, "method": {"name": "HSE06 supercell at one k-point, with the atoms relaxed from where r²SCAN left them after a search in PBEsol, and corrected for its size, with r²SCAN's changes of energy in a larger supercell of 184 atoms", "program": "VASP 6.6.1, with our DFT code for the band gap and the permittivities, and pydefect 0.10.1 for the correction", "known_error": "This sort of defect wasn't checked systematically, but donors' levels deeper than 0.1 eV were 0.3 eV from measured ones on average, and anion vacancies' 0.5 eV; those tests had no larger supercell and no relaxation in the hybrid."}, "notes": ["Where Ti has a partly filled d or f shell, its levels are less sure, since its starting structures and spins are r²SCAN's, and a hybrid too can misplace such a shell.", "An electron that might trap itself beside it wasn't sought. Only the nearest neighbours are listed, so longer bonds may be left out. An element's sites are numbered in the order in which the structure lists them.", "The remaining notes are on the crystal's structure and ground state.", "A crystal with this formula and space group has been made, but this one began from another, predicted structure, and needn't have the same arrangement of atoms.", "The gap in r²SCAN is typically 20 to 30% too narrow, by our tests."], "caution": "Some of these results are doubtful; see the notes after them.", "structure": {"cell": {"a": 3.078, "c": 10.076}, "sites": [["Si", "2a", 0, 0, 0], ["Si", "2b", "1/3", "2/3", 0.2501], ["C", "2a", 0, 0, 0.1874], ["C", "2b", "1/3", "2/3", 0.4381]], "relaxed_in": "r²SCAN", "starting_structure": "a calculated one from the Alexandria database"}, "values": {"host_band_gap_eV": 3.14, "stable_charges": [0, -1], "transition_levels": [{"charges": "0/-1", "above_valence_band_eV": 2.95, "below_conduction_band_eV": 0.19}], "capture_of_a_carrier": {"charge_before": -1, "captures": "hole", "zero_phonon_line_eV": 2.95, "relaxation_energy_eV": 0.45, "mean_phonon_energy_meV": 90, "huang_rhys_factor": 5.0, "classical_barrier_to_nonradiative_capture_eV": 3.46, "emission_peak_if_radiative_eV": 2.5, "emission_width_at_300_K_eV": 0.49}}, "measured": ["Measured on SiC (4H, P63mc): defect level below the conduction band 0.11 eV (for Ti, acceptor, shallower of two Ti levels).", "Measured on SiC (4H, P63mc): defect level below the conduction band 0.16 eV (single crystal, for Ti, ionized acceptor, cubic site).", "Measured on SiC (4H, P63mc): defect level below the conduction band 0.12 eV (for Ti, acceptor, hexagonal site).", "Measured on SiC (4H, P63mc): defect level below the conduction band 0.17 eV (for Ti, acceptor, electron trap, one of two levels).", "Measured on SiC (4H, P63mc): defect level below the conduction band 0.117 eV (single crystal, for Ti, ionized acceptor, hexagonal site).", "Measured on SiC (4H, P63mc): defect level below the conduction band 0.17 eV (for Ti, acceptor, deeper of two Ti levels)."], "ground_state": {"method": "r²SCAN", "program": "our DFT code", "energy_above_hull_meV_per_atom": 0, "magnetic_order": "none"}, "notes_on_the_results": {"notes": ["Charges from +2 to −2 were calculated, in a supercell of 96 atoms whose images lie 10.1 Å apart. There, at one mean-value k-point, away from Γ, VASP relaxed 32 defect structures with PBEsol, and then, with r²SCAN, the best at each charge that the defect held. A relaxation stops, often at its first step in the second functional, once it is predicted to gain under 4 meV more in the first or 8 meV in the second, and that gain is counted. One that runs out of steps may have up to 50 meV left. The size correction (after Kumagai and Oba) uses a static permittivity of 9.8 to 10.4 by axis. Each of two sites of Si had its own search through the charges. The numbers here are for the site Si1, on which the defect costs least in r²SCAN, to within 0.1 eV, in mid-gap.", "VASP then relaxed the perfect cell and three of the defect's structures in HSE06, on the same lattice. The perfect cell's atoms hardly moved. The valence-band top is the perfect cell's highest level, moved by r²SCAN's step from its k-point to the true top, and the gap of 3.1 eV is HSE06's by our DFT code.", "With r²SCAN, VASP also relaxed the states that are stable or nearly so in a larger supercell, of 184 atoms whose images lie 13.0 Å apart, and corrected them likewise. That changed their energies by −0.03 eV at 0 and −0.09 eV at −1. HSE06 wasn't run in that cell, and its energies at those charges are given the same changes.", "As the Fermi level rises through the gap, the defect's charge goes from 0 to −1. (0/−1) lies 2.95 eV above the valence-band top and 0.19 eV below the conduction-band bottom. No positive state was found to be stable in the gap.", "Counting from the valence-band top, the study from r²SCAN's energies, in the same gap, has no level in the gap.", "At a charge of 0, it has 4 C at 2.00 Å, where Si had 4 C at 1.88 Å. At a charge of −1, with one unpaired electron and 90% of the atoms' spin on one Ti, it has 4 C at 2.03 to 2.12 Å, where Si had 4 C at 1.88 Å.", "The defect's own relaxation in HSE06 gained 0.00 eV at 0, 0.08 eV at −1 and 0.01 eV at −2.", "At a charge of −1 the defect can capture a hole from the valence-band top, which frees 2.95 eV. The atoms then move, by 0.9 amu^½ Å in mass-weighted distance, and give 0.45 eV to phonons, so the emission peaks at 2.50 eV. Of that relaxation, 0.10 eV is the correction for the cell's size, mostly for the ions' polarisation beyond it. The motion and its forces are only those within the cell. By the forces that set off that motion, the phonons' mean energy is 90 meV, and so the Huang–Rhys factor is 5.0. That makes the band 0.47 eV wide at half its height in the cold, and 0.49 eV at 300 K. The two states' parabolas cross 3.5 eV up, which is the classical barrier to capture without light. Any error in HSE06's gap passes into these energies. Stiff modes rule the phonons' mean energy, so the Huang–Rhys factor is a lower bound. In our one test, HSE06 put the emission of C in GaN 0.6 eV too low.", "The levels on the other site are only for information, and are from r²SCAN's energies in the first supercell, counted from HSE06's valence-band top. On Si2 it costs 0.11 eV more in mid-gap, and has no level in the gap.", "HSE06 often makes so wide a gap too narrow, by a few tenths of an eV or, in the widest, by over 2 eV, so levels may lie further from one edge or both than is given, and one just inside the true gap may be missed.", "The remaining notes are on the crystal's structure and ground state.", "Another structure of this formula is level with the crystal within the error of its estimate. The estimate rests on a stored DFT result in VASP's r²SCAN, shifted by a fit to the scale of our DFT code's r²SCAN. Only the shift depends on a structure that a learned potential relaxed."]}, "run_times": {"this_property": ["Our DFT code, r²SCAN single point (8 atoms, 192 k-points): 10 s on 4 vCPUs (Intel Xeon).", "Our DFT code, HSE06 single point with band energies (8 atoms, 192 k-points, bands at 2 k-points): 10 s on 16 vCPUs (Intel Xeon).", "Our DFT code, r²SCAN single point with band energies (8 atoms, 300 k-points, bands at 4 k-points): 7 s on 4 vCPUs (Intel Xeon).", "Our DFT code, r²SCAN DFPT Γ-point phonons, permittivity and Born charges with their ground state (8 atoms, 192 k-points, 192-point k-mesh for the density and further k-points of its own for the field's response): 13 s on 16 vCPUs (Intel Xeon).", "pydefect, finite-size charge corrections, 40 runs: 2 to 4 s each on 4 vCPUs, summing to 1.8 min.", "Its runs, timed or not, include those on the perfect crystal, and the semilocal search for the defect's structures."]}}